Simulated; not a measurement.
{"formula": "ScPd", "space_group": "Pm-3m", "property": "relaxed structure and ground state", "method": {"name": "PBE0", "program": "dft", "in_general": "The crystal is relaxed with density functional theory in a plane-wave PAW code, using PBE0, a hybrid functional with a quarter of exact exchange, with spin. DFT starts from a learned potential's guess (PET-MAD or PET-OMat) where that lies near the starting structure, and from the starting structure too where the guess goes far. A few collinear magnetic orders are tried wherever a moment survives, and the relaxation keeps the starting symmetry unless such an order lowers it. All this is at 0 K, for perfectly ordered crystals, without zero-point energy, spin–orbit coupling, a Hubbard U or long-range dispersion forces. Here r²SCAN relaxes each crystal first and searches its magnetic orders. PBE0 then relaxes it again on a coarser k-mesh, and its energy is corrected to the usual mesh by the change that r²SCAN shows between the two. In HSE06, where we tested it, that leaves an error of about 2 meV per atom in an insulator, and up to 20 in a metal. Where both functionals give a crystal no moments and a gap of over 0.15 eV, and r²SCAN shows that the coarser mesh displaces its structure, that is corrected in the same way."}, "notes": ["PBE0 began from r²SCAN's result, and ran on a coarser k-mesh. Its energy is corrected to the usual mesh by the change that r²SCAN shows between the two, which in a metal leaves it uncertain by 5 to 20 meV per atom."], "structure": {"cell": {"a": 3.3}, "sites": [["Sc", "1a", 0, 0, 0], ["Pd", "1b", 0.5, 0.5, 0.5]], "relaxed_in": "PBE0", "starting_structure": "a measured one from the Crystallography Open Database", "before_relaxation": {"space_group": "Pm-3m", "cell": {"a": 3.283}, "sites": [["Sc", "1a", 0, 0, 0], ["Pd", "1b", 0.5, 0.5, 0.5]]}}, "values": {"volume_Å3_per_atom": 17.97, "density_g_per_cm3": 6.99, "formation_energy_eV_per_atom": -0.996, "band_gap_eV": 0.0, "magnetic_order": "none"}, "measured": ["Measured at an unlisted temperature: a = 3.283 Å (Transactions of the Metallurgical Society of AIME 224, 1082, 1962; COD 1523179). The relaxed volume is 1.6% larger."], "notes_on_the_results": {"notes": ["Relaxed ScPd: space group Pm-3m, 2 atoms in the primitive cell, 17.97 Å³ per atom, 6.99 g/cm³", "Neighbours: Sc has 8 Pd at 2.86 Å and 6 Sc at 3.30 Å. Pd has 8 Sc at 2.86 Å and 6 Pd at 3.30 Å.", "Formation energy: −0.996 eV per atom, from hcp Sc (space group P6_3/mmc, ferromagnetic in the lowest state that our search found in PBE0, unlike the real metal) and fcc Pd (space group Fm-3m, ferromagnetic in the lowest state that our search found in PBE0, unlike the real metal).", "Magnetism: no moments. No lower state with moments came from a search in r²SCAN, or from a start with high spins in PBE0.", "r²SCAN had relaxed the crystal to 17.87 Å³ per atom.", "Band gap (PBE0): none, so it is a metal."]}, "run_times": {"this_calculation": ["r²SCAN single point, 11 runs: from 1 s (2 atoms, 1,372 k-points) to 15 s (4 atoms, 1,024 k-points, spin-polarised, light settings) on 4 vCPUs (AMD EPYC), summing to 48 s.", "r²SCAN relaxation, 2 runs (2 atoms): 5 s (2,916 k-points, 2 steps) and 15 s (5,488 k-points, 4 steps) on 4 vCPUs (AMD EPYC).", "PBE0 single point, 3 runs (2 atoms, 1,372 k-points): from 33 s to 51 s (spin-polarised) on 16 vCPUs (AMD EPYC), summing to 2.1 min.", "PBE0 relaxation (2 atoms, 1,372 k-points, 4 steps): 2.4 min on 16 vCPUs (AMD EPYC).", "Together these used 77 vCPU-minutes."]}}